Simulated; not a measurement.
{"formula": "V2FeNi9", "space_group": "P4/mmm", "property": "plasma frequency and Fermi velocity", "method": {"name": "r²SCAN", "program": "The DFT code and BoltzTraP2 26.3.1", "known_error": "In our tests on 28 metals, its plasma frequencies missed the measured ones by 13% in the median and were mostly too high, most of all in the magnets Fe and FeSn, at 1.7 and 2.6 times the measured."}, "notes": ["BoltzTraP2 interpolated the bands from 2464 irreducible k-points. The sums over the Fermi surface are at 300 K, without spin–orbit coupling. The plasma frequency is Drude's, unscreened. All electrons are taken to have one mean free path λ, which isn't calculated. Correlations that make electrons heavier are left out.", "These are the figures of the magnetic order that is given, and can change much with that order.", "The remaining notes are on the crystal's structure and ground state.", "r²SCAN puts the magnetic metals Cr, Fe and Co too low in energy beside many of their compounds, so one that has been made can seem unstable, most of all where that element is among its competing phases.", "r²SCAN can give a metal moments that are too large, or that the real one lacks, and can choose the wrong order."], "caution": "The crystal's structure or ground state is in some doubt; see the notes after the results.", "structure": {"cell": {"a": 3.511, "c": 10.605}, "sites": [["V", "2g", 0, 0, 0.3296], ["Fe", "1a", 0, 0, 0], ["Ni", "1c", 0.5, 0.5, 0], ["Ni", "2e", 0, 0.5, 0.5], ["Ni", "2h", 0.5, 0.5, 0.3349], ["Ni", "4i", 0, 0.5, 0.1678]], "relaxed_in": "r²SCAN", "starting_structure": "a calculated one from the Alexandria database"}, "values": {"plasma_frequency_eV": 2.57, "rms_fermi_velocity_1e5_m_per_s": 2.05, "resistivity_times_mean_free_path_1e-16_ohm_m2": 18.7, "lowest_plasma_frequency_eV": 2.07, "highest_plasma_frequency_eV": 2.79, "resistivity_times_mean_free_path_along_best_axis_1e-16_ohm_m2": 16.1, "resistivity_times_mean_free_path_along_worst_axis_1e-16_ohm_m2": 27.6, "spin_polarisation_of_current_percent": 23}, "ground_state": {"method": "r²SCAN", "program": "dft", "energy_above_hull_meV_per_atom": 44, "magnetic_order": "ferromagnetic", "kind_of_order_is_decided_in_this_method": false}, "notes_on_the_results": {"notes": ["The plasma frequency is 2.79 eV in the ab plane and 2.07 along c, with a root mean square of 2.57.", "The resistivity times λ is 16.1 × 10⁻¹⁶ Ω m² in the ab plane and 27.6 along c, with a harmonic mean of 18.7.", "The mean plasma frequency is 2.02 eV for the majority spin and 1.60 eV for the minority spin, which add in squares. In these sums the two spins have 0.52 and 0.14 states per eV and atom, with root-mean-square velocities of 1.81 and 2.75 × 10⁵ m/s. With one relaxation time, the current's spin polarisation is 23%, in favour of the majority spin.", "The remaining notes are on the crystal's structure and ground state.", "The magnetic order is undecided, since the lowest states are too close to rank with confidence."]}, "run_times": {"this_property": ["r²SCAN single point with band energies, 19 runs (12 atoms, 784 k-points, spin-polarised): from 17 s (bands at 72 k-points) to 78 s (bands at 327 k-points) on 16 vCPUs, summing to 10 min.", "BoltzTraP2, band interpolation and Boltzmann transport, 5 runs (12 atoms): from 7 s (23 bands, 72 irreducible k-points) to 51 s (24 bands, 2,464 irreducible k-points) on 4 vCPUs (Intel Xeon), summing to 90 s.", "Together these used 2.9 vCPU-hours."]}}